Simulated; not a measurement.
{"formula": "NaLiWCl6", "space_group": "P-31c", "property": "magnetic ground state among collinear orders", "method": {"name": "r²SCAN+U (U = 3 eV on W)", "program": "dft", "known_error": "On oxides and halides with a U in our tests, it told rightly whether a magnet has a net moment or is an antiferromagnet in 158 of 184, missed measured ordered moments by 0.3 μB on average, and gave an order to 10 of 11 that really have none. Its competing phases and elements may have used any of our builds. Put on one zero, their energies agreed within 0.13 meV per atom in nine of ten, but about one magnetic run in fifty ended in another state."}, "notes": ["The moments are spins alone, and a site's is that within a sphere whose radius is about 0.4 of its atom's shortest bond. That holds only a third to three quarters of a 4d or 5d ion's spin.", "The values with spin–orbit coupling rest on a further run, with no atom moved and the spins started along c. All the others leave it out.", "The gap in r²SCAN+U may be too narrow, but a U on Mo or W can also open a gap in a crystal that is really a metal.", "The magnetic orders were compared without spin–orbit coupling, which is strong on W, and can change which is lowest.", "The nearest spins form triangles, whose three spins can't all be opposed. So a non-collinear order, which this search leaves out, may be lower."], "caution": "Some of these results are doubtful; see the notes after them.", "values": {"magnetic_order": "antiferromagnetic", "kind_of_order_is_decided_in_this_method": false, "net_moment_μB_per_formula_unit": 0.0, "site_moments_μB": {"W": [1.28, -1.28]}, "with_spin_orbit": {"sizes_of_spin_moments_μB": {"W": 1.23}}, "without_it_on_the_same_k_points": {"sizes_of_spin_moments_μB": {"W": 1.28}}, "list_of_orders": [{"order": "the ground state's order (spins opposed in 2/3 of the W–W pairs at 6.39 Å and 1/3 at 7.08 Å)", "energy_meV_per_magnetic_atom": -0.5}, {"order": "spins opposed in 2/3 of the W–W pairs at 6.39 Å and half at 7.08 Å", "energy_meV_per_magnetic_atom": -0.3}, {"order": "spins opposed in 2/3 of the W–W pairs at 6.39 Å and 2/3 at 7.08 Å", "energy_meV_per_magnetic_atom": -0.2}, {"order": "parallel spins", "energy_meV_per_magnetic_atom": 0}]}, "structure": {"cell": {"a": 6.391, "c": 12.087}, "sites": [["Na", "2b", 0, 0, 0], ["Li", "2c", "1/3", "2/3", 0.25], ["W", "2d", "2/3", "1/3", 0.25], ["Cl", "12i", 0.0186, 0.3661, 0.6358]], "relaxed_in": "r²SCAN+U (U = 3 eV on W)", "starting_structure": "a calculated one from the Alexandria database"}, "ground_state": {"method": "r²SCAN+U", "program": "dft", "energy_above_hull_meV_per_atom": 0}, "notes_on_the_results": {"notes": ["By their coarse meshes of k-points, the list's energies can be several meV off.", "The magnetic order is undecided, since the lowest states are too close to rank with confidence. One of them has a net moment of 2.0 μB per formula unit, and the values are for another. Spins are opposed in 2/3 of the W–W pairs at 6.39 Å and in 1/3 at 7.08 Å. The spins form (100) layers 1.8 to 3.7 Å apart, two up and two down. With its spins parallel, the net moment is 2.00 μB per formula unit, which counts the spin outside the spheres too.", "This is the lowest state found from seven collinear starts. The list's distances and energies, per W, are from rougher runs with fewer k-points, on the structure relaxed from parallel spins. With the full k-points, and relaxed only where that promised a gain, this state lies 0.5 meV per W below parallel spins. Relaxing this order promised next to no gain, so its structure is the one to which the parallel start relaxed. The gap depends on the order: in r²SCAN+U and on the same k-points, another state, with a net moment of 2.0 μB per formula unit, has a gap that is 0.25 eV narrower. The list leaves out further states, from +0.5 up.", "The electrons with a U may settle in several states, and this is the lowest that a search found in this cell."]}}